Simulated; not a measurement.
{"formula": "CdV2O6", "space_group": "C2/m", "property": "point defect", "of": {"defect": "O vacancy", "site": ["O", "4i", 0.3338, 0, 0.8706]}, "method": {"name": "DD-RSH-CAM supercell at one k-point, with the atoms held where r²SCAN left them after a search in PBEsol, and corrected for its size", "program": "VASP 6.6.1, with our DFT code for the band gap and the permittivities, and pydefect 0.10.1 for the correction", "known_error": "Seven anion vacancies' levels were 0.2 eV from measured ones on average."}, "notes": ["VASP then ran DD-RSH-CAM on four of the defect's structures and on the perfect cell, with the atoms held. Those are the states that were stable in r²SCAN or might become so, and the hybrid hasn't tested any other charge. The valence-band top is the perfect cell's highest level, moved by r²SCAN's step from its k-point to the true top, and the gap of 4.7 eV is DD-RSH-CAM's by our DFT code. DD-RSH-CAM's share of exact exchange falls from 100% at short range to 19% at long range, which is the inverse of the crystal's electronic permittivity, and is half way between at 0.3 Å. Where a band edge is made of d levels whose shell isn't full, DD-RSH-CAM's gap can be far too wide: by 1 to 3 eV in the monoxides from MnO to NiO (Liu et al., 2020, J. Phys.: Condens. Matter 32, 015502). In our tests it is 0.7 eV too wide in TiO₂, whose shell is empty, and in LiCoO₂, whose cobalt has no moment, it is 6.5 eV where HSE06 gives 4.2.", "The remaining notes are on the crystal's structure and ground state.", "In our tests on thirteen oxides of pentavalent V, the gap in r²SCAN was from 13% narrower than the measured one to 30% wider, and more often wider."], "caution": "Some of these results are doubtful; see the notes after them.", "structure": {"cell": {"a": 9.403, "b": 3.538, "c": 6.979, "beta": 112.48}, "sites": [["Cd", "2a", 0, 0, 0], ["V", "4i", 0.1863, 0, 0.6398], ["O", "4i", 0.0298, 0, 0.6976], ["O", "4i", 0.3051, 0, 0.4361], ["O", "4i", 0.3338, 0, 0.8706]], "relaxed_in": "r²SCAN", "starting_structure": "a measured one from the Crystallography Open Database"}, "values": {"host_band_gap_eV": 4.69, "stable_charges": [2, 1, 0], "further_charges_may_be_stable": true, "transition_levels": [{"charges": "+2/+1", "above_valence_band_eV": 1.84, "below_conduction_band_eV": 2.84}, {"charges": "+1/0", "above_valence_band_eV": null, "below_conduction_band_eV": null}]}, "ground_state": {"method": "r²SCAN", "program": "our DFT code", "energy_above_hull_meV_per_atom": 0, "magnetic_order": "none"}, "notes_on_the_results": {"notes": ["Charges from +2 to 0 were calculated, in a supercell of 72 atoms whose images lie 9.9 Å apart. There, at one mean-value k-point, away from Γ, VASP relaxed six defect structures with PBEsol, and then, with r²SCAN, the best at each charge that the defect held. A relaxation stops, often at its first step in the second functional, once it is predicted to gain under 4 meV more in the first or 8 meV in the second, and that gain is counted. One that runs out of steps may have up to 50 meV left. The size correction (after Kumagai and Oba) uses a static permittivity of 9 to 27 by axis. Of three sites it is on the one that is lowest at a charge of +2, by 0.38 and 0.88 eV in PBEsol. Its other charges were started only there, and on another site its levels may differ.", "As the Fermi level rises through the gap, the defect's charge goes from +2 to +1, then 0. (+2/+1) lies 1.84 eV above the valence-band top and 2.84 eV below the conduction-band bottom. (+1/0) isn't settled: at a charge of 0, a further electron may well be held like the one before it, but this method can't show by how much. It isn't known whether the defect can turn negative.", "Counting from the valence-band top, the study from r²SCAN's energies, in HSE06's gap of 3.7 eV, has (+2/+1) at 2.21 eV; (+1/0) not settled. That puts (+2/+1) 1.48 eV below HSE06's conduction-band bottom.", "At a charge of +2, its nearest V (at first 1.68 Å away) moves about 0.6 Å outwards. At a charge of +1, with one unpaired electron and 81% of the atoms' spin on one V, its nearest V (at first 1.68 Å away) moves about 0.65 Å outwards.", "At a charge of +1, DD-RSH-CAM leaves a force of 2.6 eV/Å, net of any in the perfect cell, on an atom, so that state might gain up to some tenths of an eV by relaxing.", "These further numbers aren't settled. By DD-RSH-CAM's own states, at +2, +1 and 0, (+1/0) lies 0.42 eV inside the conduction band.", "Another form of this crystal is 1 meV per atom lower, so this one may be unstable to a distortion that this supercell can't hold."]}, "run_times": {"this_property": ["Our DFT code, r²SCAN DFPT permittivity and Born charges with their ground state (9 atoms, 144 k-points, further k-points of its own for the field's response): 10 s on 16 vCPUs (AMD EPYC).", "Our DFT code, RPA@r²SCAN dielectric matrix at one q-point with its ground state (9 atoms, 9 k-points, 963 empty bands, 150 eV screening cutoff): 12 s on 16 vCPUs (Intel Xeon).", "Our DFT code, DD-RSH-CAM single point (9 atoms, 100 k-points): 43 s on 16 vCPUs (AMD EPYC).", "Our DFT code, DD-RSH-CAM's screened stand-in single point with band energies (9 atoms, 100 k-points, bands at 6 k-points): 46 s on 16 vCPUs (AMD EPYC).", "Our DFT code, r²SCAN single point (9 atoms, 100 k-points): 6 s on 4 vCPUs (Intel Xeon 6975P-C).", "Our DFT code, HSE06 single point with band energies (9 atoms, 100 k-points, bands at 6 k-points): 36 s on 16 vCPUs (AMD EPYC).", "Our DFT code, r²SCAN single point with band energies (9 atoms, 225 k-points, bands at 4 k-points): 15 s on 4 vCPUs (Intel Xeon Platinum 8259CL).", "Our DFT code, r²SCAN DFPT Γ-point phonons, permittivity and Born charges with their ground state (9 atoms, 144 k-points, further k-points of its own for the field's response): 14 s on 16 vCPUs (AMD EPYC).", "pydefect, finite-size charge corrections, 13 runs: 2 to 3 s each on 4 vCPUs, summing to 32 s.", "Its runs, timed or not, include those on the perfect crystal, and the semilocal search for the defect's structures."]}}